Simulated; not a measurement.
{"formula": "Mg2ZnSeS2", "space_group": "Cmc2_1", "property": "surface energy and band edges", "of": {"face": "(0 1 0)", "termination": "Mg2ZnSeS2, with Mg2ZnSeS2 at 1.17 Å beneath it as cut"}, "method": {"name": "r²SCAN on a slab, with HSE06 for the band edges that are marked so", "program": "dft", "known_error": "In our tests on ten faces, ionisation energies were on average 0.4 eV off in HSE06 and 0.8 in r²SCAN, and up to 1.1 and 1.7 too low (MgO), and seven faces' affinities 0.3 and 0.4 eV off on average, and up to 0.9 and 1.2; the surface energy is untested."}, "notes": ["The band edges are the crystal's own, and leave out the face's states in the gap.", "The cut breaks 5.1 Mg–S (2.45 Å) and 2.6 Zn–Se (2.46 Å) bonds per nm², for the two new faces together.", "The slab is bare and stoichiometric. A learned potential (PET-OMat) chose its cut and starting positions, from which r²SCAN relaxed it, with its middle held. A reconstruction may have been missed.", "The remaining notes are on the crystal's structure and ground state.", "The gap in r²SCAN is typically 20 to 30% too narrow, by our tests."], "values": {"surface_energy_J_per_m2": 0.55, "ionisation_energy_eV": 6.52, "electron_affinity_eV": 3.14, "ionisation_energy_hse06_eV": 6.89, "electron_affinity_hse06_eV": 3.08, "gap_at_face_eV": 3.19, "filled_surface_states_above_valence_top_eV": 0.19, "tensile_surface_stress_averaged_over_directions_N_per_m": 0.0, "outer_atoms_move_out_from_slab_middle_A": {"Zn": -0.54, "S": 0.09, "Mg": -0.46, "Se": 0.18}}, "structure": {"cell": {"a": 11.991, "b": 6.971, "c": 6.532}, "sites": [["Mg", "8b", 0.1706, 0.1625, 0], ["Zn", "4a", 0, 0.3251, 0.4845], ["Se", "4a", 0, 0.3421, 0.8607], ["S", "8b", 0.163, 0.1692, 0.3759]], "relaxed_in": "r²SCAN", "starting_structure": "a calculated one from the Alexandria database", "slab": {"atoms": 60, "thickness_A": 17.4, "surface_cell": {"a": 6.53, "b": 11.99, "gamma": 90.0}}}, "ground_state": {"method": "r²SCAN", "program": "dft", "energy_above_hull_meV_per_atom": 36, "magnetic_order": "none"}, "run_times": {"this_property": ["The learned potential PET-OMat, first guess at the structure, which DFT may not use (12 atoms): 9 s on 4 vCPUs (Intel Xeon).", "The learned potential PET-OMat, screening and relaxations of candidate slabs, 3 runs (at most 128 atoms): from 31 s (1 face) to 3.8 min (12 faces) on 16 vCPUs (Intel Xeon), summing to 5.1 min.", "r²SCAN relaxation in a fixed cell, 3 runs (cell with vacuum, 4 steps): from 49 s (24 atoms, 9 k-points) to 92 s (36 atoms, 6 k-points) on 4 vCPUs (Intel Xeon), summing to 3.8 min.", "r²SCAN single point, 6 runs: from 13 s (12 atoms, 48 k-points) to 50 s (36 atoms, 8 k-points, cell with vacuum) on 4 vCPUs, summing to 2.8 min.", "r²SCAN relaxation in a fixed cell, 3 runs (cell with vacuum): from 22 s (36 atoms, 9 k-points, 4 steps) to 42 s (60 atoms, 6 k-points, 6 steps) on 16 vCPUs (AMD EPYC), summing to 87 s.", "r²SCAN single point, 4 runs (cell with vacuum): from 15 s (36 atoms, 12 k-points) to 29 s (60 atoms, 8 k-points) on 16 vCPUs (AMD EPYC), summing to 85 s.", "r²SCAN single point, 3 runs (4 k-points, cell with vacuum): from 19 s (24 atoms) to 34 s (36 atoms) on 4 vCPUs (AMD EPYC), summing to 73 s.", "r²SCAN single point with band energies, 3 runs (cell with vacuum): from 41 s (36 atoms, 12 k-points, bands at 16 k-points) to 69 s (60 atoms, 8 k-points, bands at 14 k-points) on 16 vCPUs (AMD EPYC), summing to 2.5 min.", "r²SCAN single point with band energies, 2 runs (12 atoms, bands at 1 k-point): 8 s (3×3×3 k-mesh) and 11 s (36 k-points) on 4 vCPUs (AMD EPYC).", "HSE06 single point (12 atoms, 3×3×3 k-mesh): 8 s on 16 vCPUs (AMD EPYC).", "HSE06 single point, 3 runs (4 k-points, cell with vacuum): from 18 s (24 atoms) to 52 s (36 atoms) on 16 vCPUs (AMD EPYC), summing to 94 s.", "Together these used 3.8 vCPU-hours.", "These runs were for 3 cuts of its faces together."]}}